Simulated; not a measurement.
{"formula": "Nb2Pd3Pt4", "space_group": "C2/m", "property": "electric field gradients and quadrupole couplings", "method": {"name": "r²SCAN", "program": "our DFT code", "known_error": "These runs use's own PAW data, which differ from the ground state's."}, "notes": ["The gradients are for atoms at rest. Vzz is the tensor's principal value of largest size. A coupling is the size of eQVzz/h, for the isotope's tabulated quadrupole moment Q (Stone, IAEA, INDC(NDS)-0833, 2021). A site's number counts its element's sites in the structure's order.", "Spin–orbit coupling is left out, which can move the gradients at and beside Pt. In our tests it moved some heavy elements' by next to nothing, and Bi's in Bi₂Se₃ by over half."], "caution": "Some of these results are doubtful; see the notes after them.", "values": {"sites": {"Nb": {"Vzz_1e21_V_per_m2": 3.16, "asymmetry": 0.91, "isotope": "93Nb", "quadrupole_coupling_size_MHz": 24.4, "highest_NQR_line_MHz": 3.78}, "Pd1": {"Vzz_1e21_V_per_m2": -8.98, "asymmetry": 0.16, "isotope": "105Pd", "quadrupole_coupling_size_MHz": 143, "highest_NQR_line_MHz": 42.8}, "Pd2": {"Vzz_1e21_V_per_m2": -4.43, "asymmetry": 0.98, "isotope": "105Pd", "quadrupole_coupling_size_MHz": 70.7, "highest_NQR_line_MHz": 18.8}, "Pt1": {"Vzz_1e21_V_per_m2": 5.44, "asymmetry": 0.85, "Vzz_axis": "at 28° to its shortest bond (to Pd)"}, "Pt2": {"Vzz_1e21_V_per_m2": 6.66, "asymmetry": 0.29, "Vzz_axis": "at 88° to its shortest bond (to Pt)"}}}, "structure": {"cell": {"a": 8.886, "b": 3.939, "c": 8.369, "beta": 108.49}, "sites": [["Nb", "4i", 0.3308, 0, 0.7726], ["Pd", "2a", 0, 0, 0], ["Pd", "4i", 0.3314, 0, 0.4439], ["Pt", "4i", 0.0012, 0, 0.3282], ["Pt", "4i", 0.3328, 0, 0.1085]], "relaxed_in": "r²SCAN", "starting_structure": "a calculated one from the Alexandria database"}, "ground_state": {"method": "r²SCAN", "program": "our DFT code", "energy_above_hull_meV_per_atom": 27, "magnetic_order": "none"}, "notes_on_the_results": {"notes": ["By Löwdin's projections in our DFT code, Pt1's d orbitals hold 8.93 electrons, and dxy + dx²−y² − (dxz + dyz)/2 − dz² is +0.05, with z along the axis of Vzz; Pt2's d orbitals hold 8.92 electrons, and dxy + dx²−y² − (dxz + dyz)/2 − dz² is 0.00, with z along the axis of Vzz. These counts move charge from anions to cations, so they compare only between sites with like neighbours, and to about 0.03 electron. A positive imbalance makes Vzz more positive, but uneven p orbitals, which aren't counted, often outweigh it.", "The gradient at Pd1, Pd2, Pt1 and Pt2 is what is left of large parts that cancel. In our repeats of gradients over 0.3 × 10²¹ V/m² that passed our other checks, our DFT code's and VASP's sizes differed by over a quarter at 3 of 36 sites of Pd.", "At Nb, Pd1 and Pd2, a coarser mesh of k-points may change the gradient by up to a quarter, or by 0.04 × 10²¹ V/m² where it is small.", "We haven't compared a gradient at Pt1 and Pt2 with measurement, so the known error doesn't cover it.", "Where the asymmetry is near 1, Vzz's sign and axis say little."]}, "run_times": {"this_property": ["Our DFT code, r²SCAN single point with electric field gradients (9 atoms, 3,072 k-points): 75 s on 16 vCPUs (Intel Xeon).", "Our DFT code, r²SCAN single point with electric field gradients on a coarser k-mesh as a check (9 atoms, 1,512 k-points): 59 s on 4 vCPUs (Intel Xeon).", "Our DFT code, r²SCAN single point (9 atoms, 675 k-points): 17 s on 16 vCPUs (AMD EPYC).", "Together these used 28 vCPU-minutes."]}}